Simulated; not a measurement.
{"material": "amorphous Hf₈₂Si₁₈ oxide", "nominal_atomic_percent": {"Hf": 27.33, "O": 66.67, "Si": 6.0}, "how_its_cells_were_made": "The learned potential PET-MAD-S 1.6 cooled 6 melts of about 100 atoms (starting temperature 3900 to 4400 K) at 87 to 98 K/ps, with its pressure corrected to DFT's, to 45% of their starting temperature, and then to 300 K in a few ps. VASP, in r²SCAN+rVV10 without spin, then relaxed each glass's atoms and volume at 0 K. Springs kept the hot anions from pairing. So fast a quench leaves more disorder than a real glass has, and the composition may really crystallise or unmix.", "cells": 6, "density": {"method": "The volume that VASP's r²SCAN+rVV10 gave after the learned potential's quench.", "known_error": "It was 4% from the measured density (root mean square) in 45 oxide glasses and dense films.", "g_per_cm3": 8.19}, "thermal_conductivity": {"method": "Calculated by the harmonic theory of Allen and Feldman, in r²SCAN+rVV10 without spin, by our plane-wave PAW DFT code. That relaxed each cell's atoms again at its volume, to 0.003 eV/Å, and found its force constants by perturbation theory, at 500 eV and Γ. They were interpolated to 4×4×4 wavevectors, with the long-ranged forces of the Born charges. A mode's diffusivity sums its couplings to the others by the heat flux, and we gave that sum's delta function a Gaussian's standard deviation of 1.2 meV, which is four spacings of the lower half of the modes. The modes have Bose–Einstein statistics, and the structure is frozen at every temperature. Anharmonicity, the long free paths of sound waves, any electrons' heat and a film's interfaces are left out.", "known_error": "It usually reads low, and it failed its check on films. For about 55 bulk oxide glasses at room temperature, it gave a median 0.8 of the measured value, and 0.65 to 1.1 for eight in ten. About a quarter of those were measured as diffusivities, which we multiplied by our own heat capacities. For 19 oxide and nitride films the median was 0.8 too, but that range was 0.5 to 1.6, and it predicted the changes between one laboratory's films no better than assuming none. In–Zn and In–Ga–Zn oxides read 0.45 to 0.75, and no oxide of Hf or Zr could be checked. Other temperatures are nearly unchecked, and the cold values can be much lower still, as Si₃N₄'s was at 100 K.", "numerical_tests": "In tests on three to fourteen oxide cells each, other k-points, a higher cutoff or HSE06 moved the value at 300 K by under 2%. Twice the atoms moved Al₂O₃'s by 2%, and SiO₂'s by −1 ± 8%. VASP's force constants, with our own sum, agreed within 3% in two cells.", "at_300_k_w_per_m_k": 0.751, "its_standard_error_over_the_cells": 0.02, "by_cell_at_300_k_w_per_m_k": {"1": 0.757, "2": 0.689, "3": 0.742, "4": 0.824, "5": 0.748, "6": 0.745}, "thermal_diffusivity_at_300_k_mm2_per_s": 0.309, "by_temperature_w_per_m_k": {"100 K": 0.373, "150 K": 0.511, "200 K": 0.616, "250 K": 0.694, "300 K": 0.751, "400 K": 0.824, "500 K": 0.865, "600 K": 0.89}}, "minimum_thermal_conductivity": {"method": "Cahill and Pohl's formula, for comparison, with the speeds of sound from Voigt's averages of VASP's r²SCAN+rVV10 elastic constants. For those a learned potential proposed how the ions follow a strain.", "known_error": "For about 75 oxides and nitrides, the value at 300 K was a median 1.0 times the measured one, and 0.7 to 1.6 for eight in ten. Such cells' Young's moduli average about a fifth under the measured ones, so the speeds are probably a tenth low.", "longitudinal_and_transverse_speeds_km_per_s": [4.68, 2.49], "at_300_k_w_per_m_k": 0.91, "at_high_temperature_w_per_m_k": 1.0}, "thermodynamics": {"method": "Our harmonic sums over the same r²SCAN+rVV10 modes of our DFT code, at constant volume.", "known_error": "They weren't checked against measurements. They leave out anharmonicity, expansion, the glass transition and the configurational entropy.", "heat_capacity_j_per_g_k": {"100 K": 0.124, "150 K": 0.184, "200 K": 0.232, "250 K": 0.269, "300 K": 0.297, "400 K": 0.334, "500 K": 0.356, "600 K": 0.37}, "vibrational_entropy_at_300_k_j_per_k_and_mole_of_atoms": 19.3, "zero_point_energy_mev_per_atom": 74.1}, "vibrations": {"method": "Our sums over the same harmonic r²SCAN+rVV10 modes and Allen–Feldman diffusivities of our DFT code, with the cells pooled. A participation ratio is 1 where all atoms share a mode's energy equally.", "known_error": "They weren't checked against measurements. In four cells of various glasses, VASP's wavenumbers agreed within about 5 cm⁻¹ (root mean square). So small a cell describes the lowest band poorly, and overstates a localised mode's participation ratio.", "columns": ["per cent of the modes", "their mean diffusivity in mm²/s", "per cent of the conductivity at 300 K", "their mean participation ratio at Γ", "per cent of the infrared intensity at Γ, by the Born charges of every cell"], "by_wavenumber_per_cm": {"0 to 100": [9.5, 0.515, 21.7, 0.23, 0.7], "100 to 200": [18.1, 0.338, 26.0, 0.29, 3.8], "200 to 300": [14.6, 0.249, 14.4, 0.36, 13.6], "300 to 400": [12.6, 0.271, 12.1, 0.33, 20.7], "400 to 500": [12.8, 0.274, 10.8, 0.32, 19.1], "500 to 600": [11.8, 0.258, 7.9, 0.29, 14.2], "600 to 700": [6.9, 0.304, 4.4, 0.25, 7.3], "700 to 800": [5.3, 0.202, 1.8, 0.17, 4.3], "800 to 900": [3.0, 0.095, 0.4, 0.08, 4.8], "900 to 1000": [3.4, 0.099, 0.3, 0.07, 6.3], "1000 to 1100": [1.6, 0.1, 0.1, 0.04, 4.2], "1100 to 1200": [0.3, 0.054, 0.0, 0.03, 1.1]}}, "dielectric_response": {"method": "Perturbation theory in r²SCAN+rVV10 by our DFT code, on a shifted 2×2×2 mesh, with the ions' part from the harmonic modes at Γ. One soft mode can dominate that part in a cell, so these are medians over every cell.", "known_error": "These weren't themselves checked against measurements. In 356 oxide cells both constants were a median 2% above those of a method in VASP, whose static constant erred by about 25% against measured oxides. That one was 1.6 to 1.8 times too high for five of nine films with much La or Zr, and only 0.4 to 0.6 of the four highest measured constants, those of Nb₂O₅, SrTa₂O₆, LaLuO₃ and a bismuth borate.", "electronic_dielectric_constant": 3.95, "static_dielectric_constant": 15.5, "mean_born_charges_e": {"Hf": 4.91, "O": -2.34, "Si": 3.57}}, "run_times": ["r²SCAN+rVV10 relaxation, perturbation theory with a field and Allen–Feldman sums in our DFT code, 6 runs (99 to 102 atoms): 704 to 907 s each on 16 vCPUs (AMD EPYC)."]}